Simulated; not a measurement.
{"property": "core-level binding energies and their shifts (XPS)", "surface": "Si₀.₅Ge₀.₅(100)-(2×1), with one H on each dimer atom", "species": "HfCl4 (hafnium tetrachloride), adsorbed whole. Its Hf is bonded to 1 H of the surface.", "structure_from": "r²SCAN+rVV10 in our DFT code relaxed it, after a search with a learned potential. It's the lowest structure found in which the adsorbate stays whole, and its reactions, which may lead lower, weren't searched for. In that functional it lies at -0.51 eV from the clean slab and the free adsorbate.", "series": ["Core levels after adsorption of compounds of Hf on Si₀.₅Ge₀.₅(100)-(2×1), with one H on each dimer atom, changing the ligands", "Core levels after adsorption of the compounds MCl4 on Si₀.₅Ge₀.₅(100)-(2×1), with one H on each dimer atom, changing the central atom M", "Core levels after adsorption of HfCl4 on H-ended (100) faces, changing the semiconductor", "Core levels after adsorption of HfCl4 on Si₀.₅Ge₀.₅(100), changing how the surface is ended"], "slab": "The slab was cut from the bulk crystal, with 7 atomic layers and an H-capped back. The lowest 2 layers and their H are held. Here its cell has 28 Si, 28 Ge, 24 H, Hf and 4 Cl in all, on 1.22 nm², which makes 0.82 of the added species per nm². The alloy is one random arrangement, with each layer half Ge and every dimer Si–Ge, whereas Ge gathers at a real face.", "definition": "A binding energy is the energy that takes one electron out of that atom's core shell, with the other electrons relaxed and the nuclei held, as in the main line of an X-ray photoelectron spectrum (XPS). It counts from the clean face's vacuum level, with the substrate's own lines held where they are on the clean face, as spectra are aligned in practice. A measured spectrum counts from the sample's Fermi level, and so lies several eV lower, so it's the distances between the lines here, the substrate's included, that compare with one. A shift is this line less the other, so that a positive one is a higher binding energy. Its initial-state part is the change in the depth of the shell's Kohn–Sham level without a hole, and its final-state part is the rest, which is negative where the hole is better screened. Satellites, multiplets and vibrations are left out.", "method": "Plane-wave PAW DFT in VASP 6.6.1, in r²SCAN, HSE06 and PBEsol, all on that one structure, with a cutoff of 450 eV, real-space projectors, Gaussian smearing of 0.05 eV, a shifted 2×2 mesh, and the Coulomb kernel cut off across the vacuum. The PAW files are Si_GW, Ge_d, H, Hf_sv_GW and Cl_GW. Each energy is the difference of two self-consistent total energies, with and without the hole (ΔSCF). The hole is spherical and has no spin, and the rest of the core is frozen. The runs have no spin. The electron leaves the slab. Our own classical correction turns the thin slab, with a hole in every cell, into a thick solid with one hole. It treats the hole as a charge in a layered dielectric (after Komsa and Pasquarello, Phys. Rev. Lett. 110, 095505, 2013), whose permittivity is the slab's own answer to a field in r²SCAN. With a hole the bands' fillings are held, with few or no empty bands, so VASP's warnings of too few bands and of their order are expected. The energy is minimised until a step gains under 3 meV, or for at most 16 steps (twice, if those still gain over 30), in PBEsol from the ground state's orbitals, and then in each other functional from the last one's. That aims at the state which grows out of the ground state, though where the hole pulls an empty level down, electrons can drift into it. Ge's 3d shell is in the valence, so a hole in its 3p shell stands in for one in 3d. HSE06 took one point of that mesh, plus r²SCAN's change from there to the whole mesh. Charges are Bader's, from critic2, and count the hole's own. They're only a rough guide to a shift, since a hole makes its atom's basin swell, and the border between two atoms of one element moves easily. So a species' gain of Bader electrons overstates what the hole draws from the slab, most of all where its atom is bonded to the surface. A bond here is a distance within about 0.4 Å of the sum of two covalent radii.", "scale": "The calculation gives only differences, so each functional is made to match one measured line of each element, which no shift depends on: Hf 4f7/2 at 14.2 eV from the Fermi level in hafnium (as given by the X-Ray Data Booklet), with HSE06 made to match r²SCAN on HfCl4 gas instead; Cl 2p3/2 at 207.39 eV in HCl gas (as given by Beach, 1985); Ge 3d5/2 at 36.85 eV in GeH4 gas (our estimate from the unresolved doublet's 36.9 eV in Perry and Jolly, 1973, on a later calibration); Si 2p3/2 at 107.1 eV in SiH4 gas (our estimate from the 107.3 eV that Ozaki et al., 2016 give for Si 2p, which we take for the doublet's centre). ", "known_errors": "Our lab check was on bare and ended faces of Si, Ge, diamond and SiC, small organic molecules on Si and Ge, and bare III–V faces. r²SCAN missed 31 measured shifts between two lines of one element in one sample by 0.12 eV on average, or 25% of their mean size (HSE06 by 0.12 eV and PBEsol by 0.14 eV), and by 0.6 at most, and had the right sign in 24 of the 25 of 0.2 eV or more. It missed 6 distances between lines of unlike elements by 0.17 eV on average, or 0.06% (HSE06 by 0.16 eV and PBEsol by 0.24 eV), and by 0.3 at most. In a change of those from one species or surface to another it missed by 0.23 eV, or 25% of the changes' mean size. That met our own marks. It had no case like this one, with such a species on this sort of substrate, so these values' errors may be larger. A transition metal's own line in a compound is less sure: r²SCAN missed 6 measured shifts of Ti, Cr, Fe and Co between gases by 0.45 eV on average, or 18% (HSE06 by 0.30 eV). The scale of Hf is set in a metallic crystal, and carries over to other materials less well. On such scales r²SCAN's binding energies of gases were off from measurements by -0.1 to +0.1 eV for Sn, -1.2 to -0.3 eV for Ti, -1.1 to -0.3 eV for Cr, +0.3 to +0.4 eV for Fe and +0.2 to +0.9 eV for Co (at most 0.3%), and no other element was tested. A distance between such a line and another element's has that error too, and shifts between like compounds should be surer. On the molecules by which we chose the PAW files, r²SCAN's shifts differed on average from those of all-electron PySCF, whose whole core relaxes, by 0.04 eV for Hf (2%; 3 molecules; 0.25 eV in the final-state part alone), 0.09 eV for Cl (3%; 7 molecules; 0.03 eV in the final-state part alone), 0.04 eV for Ge (1%; 5 molecules; 0.10 eV in the final-state part alone) and 0.18 eV for Si (7%; 6 molecules; 0.11 eV in the final-state part alone). In tests on a few insulators and semiconductors, a line moved by 0.03 eV on average and 0.16 at most with the holes twice as far apart, at the same coverage (21 holes, in PBEsol); by 0.03 eV on average and 0.10 at most with a thicker slab (9 holes, in PBEsol); by 0.01 eV on average and 0.08 at most with a finer k-mesh (15 holes, in PBEsol); by 0.03 eV on average and 0.13 at most with a cutoff of 600 eV and exact projectors (9 holes, in r²SCAN). Between our thin slabs of one compound, the distance of the substrate's own lines from each other varies by up to about 0.4 eV (0.7 in SrTiO₃). No shift of a surface species from a free molecule was checked against measurements, and such a one also has the error of the face's vacuum level. The lines are for this coverage, and include the field of the species in the other cells. In three PBEsol tests outside metals, a quarter of the coverage moved a line by 0.14 to 0.37 eV, or 14 to 27% of the species' change to the vacuum level. A line also depends on its structure: bonds 0.02 Å shorter moved one molecule's Hf 4f by 0.22 eV.", "substrate": {"about": "Its own lines are of a hole on one atom near the clean slab's middle, which is only 4 Å under its outermost atoms, moved by their initial-state shifts to the mean of that element's atoms there.", "binding_energy_eV": {"Si 2p3/2": {"r²SCAN": 103.95, "HSE06": 104.0, "PBEsol": 104.08}, "Ge 3d5/2": {"r²SCAN": 33.63, "HSE06": 33.68, "PBEsol": 33.69}}, "standard_deviation_of_those_atoms'_levels_in_r²SCAN_eV": {"Si": 0.18, "Ge": 0.12}, "electronic_permittivity_in_the_slab's_middle_in_r²SCAN": 12.4, "change_of_the_vacuum_level_from_the_clean_face's_in_r²SCAN_eV": 0.42}, "lines": [{"line": "Hf 4f7/2", "atom": "Hf1", "which_is": "Hf in HfCl4, bonded to 4 Cl and H", "atoms_like_it_with_itself": 1, "bond_lengths_ang": {"Cl": [2.3, 2.31, 2.32, 2.32], "H": [2.31]}, "height_over_the_clean_face's_outermost_heavy_atom_ang": 3.1, "doubt": "Its energy was slow to settle, probably as electrons drifted into a level that the hole pulls down. So every functional's value may include some or all of that transfer, and a measured line may be split, or lie higher. ", "binding_energy_eV": {"r²SCAN": 22.33, "HSE06": 22.35, "PBEsol": 21.91}, "shifts": [{"from": "free HfCl4's Hf bonded to 4 Cl", "eV": {"r²SCAN": -1.94, "HSE06": -1.92, "PBEsol": -1.98}, "initial-state_part_in_r²SCAN_eV": -0.36, "final-state_part_in_r²SCAN_eV": -1.58}], "in_r²SCAN": {"bader_charge_without_and_with_the_hole_e": [2.31, 2.27], "species'_gain_of_bader_electrons_with_the_hole": 0.24, "correction_for_the_hole's_images_already_included_eV": 2.99}}, {"line": "Cl 2p3/2", "atom": "Cl2", "which_is": "Cl in HfCl4, bonded to Hf", "atoms_like_it_with_itself": 4, "bond_lengths_ang": {"Hf": [2.31]}, "height_over_the_clean_face's_outermost_heavy_atom_ang": 4.2, "binding_energy_eV": {"r²SCAN": 204.3, "HSE06": 204.32, "PBEsol": 204.28}, "shifts": [{"from": "free HfCl4's Cl bonded to Hf", "eV": {"r²SCAN": -1.83, "HSE06": -1.83, "PBEsol": -1.86}, "initial-state_part_in_r²SCAN_eV": -0.49, "final-state_part_in_r²SCAN_eV": -1.34}], "in_r²SCAN": {"bader_charge_without_and_with_the_hole_e": [-0.58, 0.11], "species'_gain_of_bader_electrons_with_the_hole": 0.18, "range_of_the_like_atoms'_initial-state_shifts_from_this_one_eV": [-0.07, 0.1], "correction_for_the_hole's_images_already_included_eV": 3.16}}], "agreement_of_the_functionals": {"shifts_whose_sign_they_agree_on": 2, "shifts_whose_sign_they_disagree_on": 0, "their_mean_span": "0.05 eV, or 3% of the shifts' mean size"}, "structure": {"about": "In Å, with z along the outward normal. The atoms with lines are numbered, and the rest of the species and the slab's nearest atoms follow.", "cell_ang": [[11.067, 0.0, 0.0], [0.0, 11.067, 0.0], [0.0, 0.0, 24.0]], "atoms": ["Hf1 0.00 0.00 0.00", "Cl2 1.45 -1.44 1.09", "H 1.06 -1.18 -1.68", "Cl 1.02 1.75 -1.14", "Cl -1.79 -1.01 -1.09", "Cl -1.05 1.10 1.73", "Ge 1.47 -1.52 -3.15", "H -1.65 -3.83 -1.75", "H 3.95 1.81 -1.72", "H -4.74 -0.71 -1.62", "H -2.07 2.02 -1.67", "H 0.86 4.86 -1.66", "Si 3.20 -3.25 -3.12", "Si -0.38 -2.41 -4.40", "Ge 2.43 0.41 -4.29", "H 3.52 -3.63 -1.72"]}, "run_times": ["the ground state of a slab in VASP, in PBEsol and then r²SCAN, with its answer to a field (85 atoms): 871 s on 16 vCPUs (AMD EPYC).", "the ground state of a slab in VASP, in PBEsol and then r²SCAN and then HSE06 (85 atoms): 3,499 s on 16 vCPUs (AMD EPYC).", "a core hole of a slab in VASP, in PBEsol and then r²SCAN, 2 runs (85 atoms): 416 to 513 s each on 16 vCPUs (AMD EPYC).", "a core hole of a slab in VASP, in PBEsol and then r²SCAN and then HSE06, 2 runs (85 atoms): 821 to 1,264 s each on 16 vCPUs (AMD EPYC)."]}